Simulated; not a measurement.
{"formula": "WRuZn", "space_group": "P4/nmm", "property": "Bader charges", "method": {"name": "r²SCAN, with Bader's analysis of the density", "program": "our DFT code", "known_error": "In our tests on over 100 crystals, our DFT code's and VASP's mean charges of an element differed by 0.01 e in the median, and by about 0.3 e at most, in perchlorates, where our DFT code's match a calculation with all the electrons."}, "notes": ["A Bader charge is not an oxidation state: in a salt it's usually smaller, and in an alloy it also counts how the atoms share the space.", "Our own script averages the atoms' charges, and gives any maximum of the density on a bond between two like atoms of a non-metal or metalloid to those atoms.", "Electrons between the atoms, as in an electride, count as an atom's unless the density has a maximum there.", "The values leave out spin–orbit coupling."], "structure": {"origin_choice": 2, "cell": {"a": 3.106, "c": 8.957}, "sites": [["W", "2c", 0.25, 0.25, 0.0931], ["Ru", "2c", 0.25, 0.25, 0.7489], ["Zn", "2c", 0.25, 0.25, 0.4254]], "relaxed_in": "r²SCAN", "starting_structure": "a calculated one from the Alexandria database"}, "values": {"mean_charges_e": {"W": 0.48, "Ru": -0.67, "Zn": 0.2}, "mean_basin_volumes_Å3": {"W": 14.4, "Ru": 16.6, "Zn": 12.2}}, "ground_state": {"method": "r²SCAN", "program": "our DFT code", "energy_above_hull_meV_per_atom": 66, "magnetic_order": "none"}, "run_times": {"this_property": ["Our DFT code, r²SCAN single point with Bader charges (6 atoms, 968 k-points): 22 s on 4 vCPUs (AMD EPYC)."]}}